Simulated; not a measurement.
{"formula": "BaAg3Zn", "space_group": "P6_3/mmc", "property": "orbital make-up of the electronic states", "method": {"name": "r²SCAN, with Löwdin's projections of the states", "program": "our DFT code", "known_error": "In our tests on 61 crystals, our DFT code and VASP agreed within 0.05 eV on a centre and 1 point on a share nine times in ten, but another choice of orbitals often changes a share by 10 to 60% of itself, and typically moves a centre by 0.1 eV, or by 0.3 for an early metal's d and 0.7 for a metal's p."}, "notes": ["Our DFT code projects the states on free atoms' orbitals, made orthogonal by Löwdin's method, and our own script averages over energy, so counts and shares are approximate.", "A shell's centre is the mean energy of the middle 80% of its filled states, over all its element's atoms, and its marks are the means around their 10% and 90% points. Its count includes its share of the bonds, so a formally empty shell has one too.", "In our tests against measurement (in arXiv:1505.05245 and arXiv:2007.11150), r²SCAN put the d states of Zn and Cd 1.6 to 3.2 eV too high.", "Energies are from the Fermi level, and states are counted down to −12 eV, or −17 for Ba 5p and Zn 3d. A shell may have gaps between its marks, so its centre is a mean and needn't be a level. Weight in a distant band can pull a mark far out, and the centre too.", "Densities of states are of both spins, and are converged to about 5%, except beside narrow peaks and in dips. Those at the Fermi level are averaged over about 0.1 eV, so beside a steep edge they take in its tail.", "The empty d shell of Ba is projected on for the shares, and not for the counts.", "The d shell of Ba is wide enough to take in part of the neighbours' states, so its weight at the Fermi level can be too high.", "These states are calculated without spin–orbit coupling, which would split Ba 5p."], "caution": "Some of these results are doubtful; see the notes after them.", "values": {"filled_shells": {"Ba 5p": {"electrons_per_atom": 6.0, "centre_eV": -13.94, "lower_mark_eV": -14.0, "upper_mark_eV": -13.8}, "Ag 4d": {"electrons_per_atom": 9.9, "centre_eV": -4.93, "lower_mark_eV": -5.7, "upper_mark_eV": -4.3}, "Zn 3d": {"electrons_per_atom": 10.0, "centre_eV": -7.45, "lower_mark_eV": -7.7, "upper_mark_eV": -6.9}}, "states_at_the_fermi_level_per_eV_per_atom": 0.4, "mean_states_per_eV_per_atom_in_ranges_from_the_fermi_level": {"−1.5 to 0 eV": 0.3, "−0.3 to 0 eV": 0.41, "0 to 0.3 eV": 0.35, "0 to 1.5 eV": 0.49}, "shares_at_the_fermi_level_percent": {"Ba 5d": 32, "Ag 4d": 5, "the rest": 63}, "states_at_the_fermi_level_per_eV_per_atom_of_its_element": {"Ba 5d": 0.65, "Ag 4d": 0.031, "Zn 3d": 0.008}}, "structure": {"cell": {"a": 6.741, "c": 6.014}, "sites": [["Ba", "2c", "1/3", "2/3", 0.25], ["Ag", "6h", 0.8087, 0.6174, 0.25], ["Zn", "2a", 0, 0, 0]], "relaxed_in": "r²SCAN", "starting_structure": "a calculated one from the Alexandria database"}, "ground_state": {"method": "r²SCAN", "program": "our DFT code", "energy_above_hull_meV_per_atom": 102, "magnetic_order": "none"}, "notes_on_the_results": {"notes": ["Within 1.5 eV of the Fermi level the density of states, per eV and atom and averaged over about 0.1 eV, is highest (0.73) at +0.90 eV. It stays above half of that from +0.38 to +1.33 eV. Within 1.5 eV of the Fermi level it is lowest (0.23) at −1.25 eV.", "The rest of the states lies in shells that aren't named, such as most elements' outer s, or in no orbital, as between the atoms. At the Fermi level it is so large that the named shells are a poor description. Most metals' empty p shells aren't projected on, so their neighbours' counts and shares take in part of that weight."]}, "run_times": {"this_property": ["Our DFT code, r²SCAN single point with density of states, 2 runs (10 atoms, 6×6×6 k-mesh, 11×11×11 k-mesh for the density of states): 20 to 26 s each on 16 vCPUs (Intel Xeon).", "Of these, the runs added for the analysis of the shells (methods run: r²SCAN) used 6.9 vCPU-minutes.", "Of these, the runs added for the analysis of the Fermi level (methods run: r²SCAN) used 5.3 vCPU-minutes.", "A calculation may also rest on runs that weren't added for it."]}}